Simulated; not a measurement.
{"formula": "V2Ir5Pt", "space_group": "Amm2", "property": "plasma frequency and Fermi velocity", "method": {"name": "r²SCAN", "program": "The DFT code and BoltzTraP2 26.3.1", "known_error": "In our tests on 28 metals, its plasma frequencies missed the measured ones by 13% in the median and were mostly too high, most of all in the magnets Fe and FeSn, at 1.7 and 2.6 times the measured."}, "notes": ["BoltzTraP2 interpolated the bands from 301 irreducible k-points. The sums over the Fermi surface are at 300 K, without spin–orbit coupling. The plasma frequency is Drude's, unscreened. All electrons are taken to have one mean free path λ, which isn't calculated. Correlations that make electrons heavier are left out."], "values": {"plasma_frequency_eV": 4.18, "rms_fermi_velocity_1e5_m_per_s": 4.22, "resistivity_times_mean_free_path_1e-16_ohm_m2": 13.5, "lowest_plasma_frequency_eV": 4.09, "highest_plasma_frequency_eV": 4.36, "resistivity_times_mean_free_path_along_best_axis_1e-16_ohm_m2": 12.2, "resistivity_times_mean_free_path_along_worst_axis_1e-16_ohm_m2": 14.6}, "structure": {"cell": {"a": 4.337, "b": 5.456, "c": 9.394}, "sites": [["V", "2a", 0, 0, 0], ["V", "2b", 0.5, 0, 0.3268], ["Ir", "2a", 0, 0, 0.4947], ["Ir", "4d", 0, 0.2475, 0.2451], ["Ir", "4e", 0.5, 0.2492, 0.0779], ["Pt", "2b", 0.5, 0, 0.8302]], "relaxed_in": "r²SCAN", "starting_structure": "a calculated one from the Open Quantum Materials Database"}, "ground_state": {"method": "r²SCAN", "program": "dft", "energy_above_hull_meV_per_atom": 25, "magnetic_order": "none"}, "notes_on_the_results": {"notes": ["The plasma frequency is 4.36 eV along a, 4.09 along b and 4.09 along c, with a root mean square of 4.18. On their own k-mesh, these sums have 0.52 states per eV and atom at the Fermi level.", "The resistivity times λ is 12.2 × 10⁻¹⁶ Ω m² along a, 14.0 along c and 14.6 along b, with a harmonic mean of 13.5."]}, "run_times": {"this_property": ["r²SCAN single point with band energies (8 atoms, 441 k-points, bands at 135 k-points): 32 s on 4 vCPUs (AMD EPYC).", "r²SCAN single point with band energies, 2 runs (8 atoms, 441 k-points): 15 s (bands at 301 k-points) and 18 s (bands at 320 k-points) on 16 vCPUs (AMD EPYC).", "BoltzTraP2, band interpolation and Boltzmann transport, 2 runs (8 atoms, 8 bands): 10 s (135 irreducible k-points) and 11 s (301 irreducible k-points) on 4 vCPUs (AMD EPYC).", "Together these used 12 vCPU-minutes."]}}